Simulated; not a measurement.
{"formula": "Sc3MgIn", "space_group": "Cmcm", "property": "plasma frequency and Fermi velocity", "method": {"name": "r²SCAN", "program": "The DFT code and BoltzTraP2 26.3.1", "known_error": "In our tests on 28 metals, its plasma frequencies missed the measured ones by 13% in the median and were mostly too high, most of all in the magnets Fe and FeSn, at 1.7 and 2.6 times the measured."}, "notes": ["BoltzTraP2 interpolated the bands from 2800 irreducible k-points. The sums over the Fermi surface are at 300 K, without spin–orbit coupling. The plasma frequency is Drude's, unscreened. All electrons are taken to have one mean free path λ, which isn't calculated. Correlations that make electrons heavier are left out.", "These are the figures of the magnetic order that is given, and can change much with that order.", "The remaining notes are on the crystal's structure and ground state.", "r²SCAN can give a metal moments that are too large, or that the real one lacks, and can choose the wrong order."], "caution": "The crystal's structure or ground state is in some doubt; see the notes after the results.", "structure": {"cell": {"a": 4.846, "b": 19.636, "c": 4.846}, "sites": [["Sc", "4c", 0, 0.0532, 0.25], ["Sc", "4c", 0, 0.2498, 0.25], ["Sc", "4c", 0, 0.4454, 0.25], ["Mg", "4c", 0, 0.8484, 0.25], ["In", "4c", 0, 0.6539, 0.25]], "relaxed_in": "r²SCAN", "starting_structure": "a calculated one from the Alexandria database"}, "values": {"plasma_frequency_eV": 2.08, "rms_fermi_velocity_1e5_m_per_s": 2.38, "resistivity_times_mean_free_path_1e-16_ohm_m2": 29.4, "lowest_plasma_frequency_eV": 1.85, "highest_plasma_frequency_eV": 2.24, "resistivity_times_mean_free_path_along_best_axis_1e-16_ohm_m2": 24.5, "resistivity_times_mean_free_path_along_worst_axis_1e-16_ohm_m2": 38.1, "spin_polarisation_of_current_percent": 1}, "ground_state": {"method": "r²SCAN", "program": "dft", "energy_above_hull_meV_per_atom": 19, "magnetic_order": "ferrimagnetic", "kind_of_order_is_decided_in_this_method": false}, "notes_on_the_results": {"notes": ["The plasma frequency is 2.24 eV along b, 2.14 along c and 1.85 along a, with a root mean square of 2.08.", "The resistivity times λ is 24.5 × 10⁻¹⁶ Ω m² along b, 28.6 along c and 38.1 along a, with a harmonic mean of 29.4.", "The mean plasma frequency is 1.48 eV for the majority spin and 1.46 eV for the minority spin, which add in squares. In these sums the two spins have 0.31 and 0.37 states per eV and atom, with root-mean-square velocities of 2.52 and 2.27 × 10⁵ m/s. With one relaxation time, the current's spin polarisation is 1%, in favour of the majority spin.", "The remaining notes are on the crystal's structure and ground state.", "The magnetic order is undecided, since the lowest states are too close to rank with confidence."]}, "run_times": {"this_property": ["r²SCAN single point with band energies, 11 runs (10 atoms, 384 k-points, spin-polarised): from 20 s (bands at 65 k-points) to 73 s (bands at 1,050 k-points) on 16 vCPUs (AMD EPYC), summing to 8.1 min.", "BoltzTraP2, band interpolation and Boltzmann transport, 5 runs (10 atoms, 14 bands): from 4 s (190 irreducible k-points) to 53 s (2,800 irreducible k-points) on 4 vCPUs (Intel Xeon), summing to 81 s.", "Together these used 2.3 vCPU-hours."]}}